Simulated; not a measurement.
{"formula": "TiO2", "space_group": "P2_1/c", "property": "surface energy and band edges", "of": {"face": "(0 1 0)", "termination": "half a plane of O, with O at 0.35 Å beneath it as cut"}, "method": {"name": "r²SCAN on a slab, with HSE06 for the band edges that are marked so", "program": "dft", "known_error": "In our tests on ten faces, ionisation energies were on average 0.4 eV off in HSE06 and 0.8 in r²SCAN, and up to 1.1 and 1.7 too low (MgO), and seven faces' affinities 0.3 and 0.4 eV off on average, and up to 0.9 and 1.2; the surface energy is untested."}, "notes": ["The cut leaves half of one plane on each side, and a face that ends in a whole plane can have very different values.", "The cut breaks 25.2 Ti–O (1.86 to 2.22 Å) bonds per nm², for the two new faces together.", "The slab is bare and stoichiometric. A learned potential (PET-OMat) chose its cut and starting positions, from which r²SCAN relaxed it, with its middle held. A reconstruction may have been missed.", "The remaining notes are on the crystal's structure and ground state.", "The gap in r²SCAN is typically 20 to 30% too narrow, by our tests."], "caution": "Some of these results are doubtful; see the notes after them.", "values": {"surface_energy_J_per_m2": 1.4, "ionisation_energy_eV": 8.06, "electron_affinity_eV": 5.36, "ionisation_energy_hse06_eV": 8.81, "electron_affinity_hse06_eV": 4.97, "gap_at_face_eV": 2.7, "tensile_surface_stress_averaged_over_directions_N_per_m": 0.5, "outer_atoms_move_out_from_slab_middle_A": {"O": -0.14}}, "measured": ["Measured on TiO2 (phase not stated): electron affinity 3.9 eV.", "Measured on TiO2 (rutile, P42/mnm): electron affinity 4 eV (single crystal, derived from Au barrier height, assuming effective mass 9 m0, Au Schottky barrier).", "Measured on TiO2 (phase not stated): ionisation energy 7.3 eV.", "Measured on TiO2 (anatase, I41/amd): ionisation energy 7.3 eV (valence band maximum relative to vacuum).", "Measured on TiO2 (rutile, P42/mnm): mean surface energy 2.2 J/m² (anhydrous surface).", "Measured on TiO2 (rutile, P42/mnm): mean surface energy 2.2 J/m² (surface enthalpy)."], "structure": {"cell": {"a": 4.804, "b": 4.866, "c": 5.04, "beta": 99.87}, "sites": [["Ti", "4e", 0.223, 0.0545, 0.2855], ["O", "4e", 0.0537, 0.742, 0.5366], ["O", "4e", 0.4365, 0.1777, 0.6477]], "relaxed_in": "r²SCAN", "starting_structure": "a calculated one from the Materials Project", "slab": {"atoms": 120, "thickness_A": 24.3, "surface_cell": {"a": 5.04, "b": 9.61, "gamma": 99.9}}}, "ground_state": {"method": "r²SCAN", "program": "dft", "energy_above_hull_meV_per_atom": 41, "magnetic_order": "none"}, "notes_on_the_results": {"notes": ["Relaxing moves O atoms by up to 1.2 Å, so the values are of a face that has rearranged, and may no longer end as it was cut.", "The surface stress isn't converged with thickness: a thinner slab gives 1.4 N/m.", "The remaining notes are on the crystal's structure and ground state.", "The crystal lies 41 meV per atom above another structure of this formula, a measured one (COD 7206075) in space group I4_1/amd.", "Another structure of this formula, a measured one (COD 9001681) in space group P4_2/mnm, lies 27 meV per atom below the crystal."]}, "run_times": {"this_property": ["The learned potential PET-OMat, first guess at the structure, which DFT may not use (12 atoms): 12 s on 4 vCPUs (AMD EPYC).", "The learned potential PET-OMat, screening and relaxations of candidate slabs, 4 runs (at most 128 atoms): from 60 s (1 face) to 8.1 min (14 faces) on 16 vCPUs (AMD EPYC), summing to 13 min.", "r²SCAN relaxation in a fixed cell, 6 runs (cell with vacuum): from 17 s (36 atoms, 16 k-points, 6 steps) to 2.3 min (120 atoms, 8 k-points, 8 steps) on 16 vCPUs (AMD EPYC), summing to 5.3 min.", "r²SCAN single point, 7 runs (cell with vacuum): from 10 s (36 atoms, 20 k-points) to 68 s (120 atoms, 12 k-points) on 16 vCPUs (AMD EPYC), summing to 3.5 min.", "r²SCAN single point, 5 runs: from 6 s (12 atoms, 5×5×5 k-mesh) to 18 s (36 atoms, 9 k-points, cell with vacuum) on 4 vCPUs (AMD EPYC), summing to 55 s.", "r²SCAN single point with band energies, 3 runs (cell with vacuum): from 47 s (60 atoms, 20 k-points, bands at 28 k-points) to 4.5 min (120 atoms, 12 k-points, bands at 22 k-points) on 16 vCPUs (AMD EPYC), summing to 6.5 min.", "r²SCAN single point with band energies, 2 runs (12 atoms, bands at 1 k-point): 5 s (90 k-points) and 5 s (64 k-points) on 4 vCPUs (AMD EPYC).", "HSE06 single point with band energies (12 atoms, 90 k-points, bands at 5 k-points): 19 s on 16 vCPUs (AMD EPYC).", "HSE06 single point, 3 runs (cell with vacuum): from 3.0 min (36 atoms, 9 k-points) to 24 min (72 atoms, 6 k-points) on 16 vCPUs (AMD EPYC), summing to 30 min.", "Together these used 16 vCPU-hours.", "These runs were for 3 cuts of its faces together."]}}